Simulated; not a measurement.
{"formula": "La2Zr2O7", "space_group": "Fd-3m", "property": "barrier to an ion's migration", "of": {"ion": "O", "charge": -2, "mechanism": "interstitial", "path": "the easiest"}, "method": {"name": "HSE06 in a supercell, on paths from nudged elastic bands in the learned potential PET-MAD", "program": "The DFT code, with UPET 0.3.1 and ASE 3.30 for the paths", "known_error": "In our tests on 21 barriers of charged defects in insulators, nearly all of them vacancies, HSE06 missed the measured one by 0.16 eV on average and was too low in 17, where r²SCAN missed by 0.13 eV."}, "notes": ["The barrier is the least energy, above the lowest form of one isolated interstitial, at which the hops that were found join into an endless path. The energy to make the interstitial, its binding to other defects, and zero-point motion are left out.", "The potential's own values, the hops' lengths and the size corrections come from structures that the learned potential PET-MAD relaxed and DFT didn't. The potential was trained on r²SCAN, and has no notion of charge.", "Each energy has its own size correction, for the strain between the defect and its periodic copies, which the potential finds in a cell of 176 atoms.", "HSE06 samples the supercell's whole zone with one special k-point.", "Fixed settings of the search for hops, unless a run says otherwise: BFGS relaxes the defect's forms to 0.015 eV/Å or for 150 steps, whichever comes first. A band starts with 5 to 9 images between its ends, and has springs of 1 eV/Å² and the improved tangent. FIRE moves it to 0.3 eV/Å or for 25 steps, and then, with its top image climbing and looser limits for the others, to 0.04 eV/Å or for 80 steps. A band that passes a resting place is split there. A top image that hasn't settled is then moved on its own, by BFGS. A hop is given up if its ends relax to other places, if over 0.12 eV/Å is left on its top image, or if an atom jumps over 2.2 Å between images. In a larger cell BFGS relaxes each form and saddle to 0.01 eV/Å or for 110 steps, with a saddle kept from moving along its band. Any band still running 120 minutes into the search is stopped, and so is any relaxation at 180 minutes.", "Fixed settings of DFT's correction of a hop: it takes up to 10 quasi-Newton steps, which start from the potential's force constants and move no atom over 0.2 Å. They end once the next is predicted to change the energy by under 0.02 eV, or 0.06 after the last that is allowed, and that change is added. A saddle whose first forces reach 0.15 eV/Å (rms) is also tested by a step off it, if any step is left. HSE06 takes its own such steps after the semilocal functional's, from that one's geometry and force constants wherever it has settled the cell.", "The remaining notes are on the crystal's structure and ground state.", "The gap in r²SCAN is typically 20 to 30% too narrow, by our tests."], "caution": "Some of these results are doubtful; see the notes after them.", "values": {"barrier_eV": 2.57, "path_crosses_the_crystal": "in all three directions", "hops_calculated_in_DFT": [{"between": "two like interstitial sites", "atoms_move_by_Å": [3.85, 2.23], "saddle_above_the_lowest_form_eV": 2.57}], "neighbours_of_the_ion_that_moves_farthest": {"at_the_limiting_saddle": "1 Zr at 2.30 Å and 3 La at 2.32 to 2.65 Å", "nearest_other_atom_there": "O at 2.45 Å", "nearest_Zr_there_had_they_not_moved": "2.50 Å", "nearest_Zr_when_it_is_on_its_lattice_site": "2 at 2.11 Å"}, "size_correction_in_the_barrier_eV": 0.15, "by_the_learned_potential_alone": {"barrier_eV": 2.49, "energies_along_the_limiting_hop_without_size_correction_eV": [0.0, 0.48, 1.17, 1.86, 2.28, 2.34, 2.24, 1.74, 1.28, 0.66, 0.0], "limiting_hop_bows_by_Å": 1.3}}, "structure": {"origin_choice": 2, "cell": {"a": 10.814}, "sites": [["La", "16c", 0, 0, 0], ["Zr", "16d", 0.5, 0.5, 0.5], ["O", "8a", 0.125, 0.125, 0.125], ["O", "48f", 0.4184, 0.125, 0.125]], "relaxed_in": "r²SCAN", "starting_structure": "a measured one from the Crystallography Open Database"}, "ground_state": {"method": "r²SCAN", "program": "dft", "energy_above_hull_meV_per_atom": 0, "magnetic_order": "none"}, "notes_on_the_results": {"notes": ["The supercell has 88 atoms and repeats every 10.8 Å, with the crystal's lattice held. The interstitial is made by adding O²⁻, against a uniform background charge, so no polaron goes with it. The lattice is r²SCAN's, and HSE06's own could give another barrier. The potential has no notion of charge, so its own energies may be those of another charge.", "As the potential relaxes it, without DFT, the interstitial is at (0.12, 0.12, 0.62), with 4 Zr at 2.17 Å and 6 O at 2.50 Å.", "For comparison, r²SCAN by the DFT code puts the limiting saddle 2.66 eV above the same form of the interstitial, with the same correction for the cell's size, where HSE06 has 2.57.", "On the interstitial as r²SCAN had relaxed it, HSE06 found forces of 0.05 eV/Å (rms), so small that the gain from relaxing was only estimated. On the saddle as r²SCAN had relaxed it, HSE06 found forces of 0.07 eV/Å (rms), and took 1 step, which moved atoms by up to 0.06 Å.", "In the supercell the potential has 2.34 eV for the saddle that limits its own easiest path, and on the same structures, with no atom moved, a second potential, PET-OMat, has 2.38 eV.", "The search follows a limited number of forms and hops, and can miss a lower path. Of 2 candidate hops, 1 was followed to a saddle.", "The remaining notes are on the crystal's structure and ground state.", "Learned potentials relaxed some other structures of this formula and put them higher, and DFT didn't calculate them, so one may still be lower."]}, "run_times": {"this_property": ["HSE06 single point, 4 runs: from 20 s (22 atoms, 2×2×2 k-mesh) to 6.0 min (89 atoms, 1 k-point, charged cell) on 16 vCPUs (AMD EPYC), summing to 16 min.", "r²SCAN single point, 5 runs: from 6 s (22 atoms, 2×2×2 k-mesh) to 51 s (89 atoms, 1 k-point, charged cell) on 4 vCPUs (AMD EPYC), summing to 3.2 min.", "The learned potential PET-MAD, relaxations and nudged elastic bands for an interstitial's hops (89 atoms, at least 1 path, minima and saddles relaxed again with 177 atoms): 5.6 min on 16 vCPUs (Intel Xeon).", "The learned potential PET-MAD, finite-difference Hessian to precondition DFT's steps, 2 runs (89 atoms): 72 to 76 s each on 4 vCPUs (Intel Xeon).", "Together these used 6.0 vCPU-hours."]}}